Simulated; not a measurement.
{"formula": "Ba3LaNb3O12", "space_group": "R3m", "property": "relaxed structure and formation energy", "method": {"name": "r²SCAN", "program": "dft", "known_error": "On oxides and halides in our tests, it missed measured formation enthalpies by 0.07 eV per atom and volumes by 1% on average. Its competing phases and elements may have used any of our builds. Put on one zero, their energies agreed within 0.13 meV per atom in nine of ten, but about one magnetic run in fifty ended in another state."}, "notes": ["A learned potential took the relaxation's first steps, and DFT finished it. No distortion of lower symmetry was looked for, except any that an order of spins or orbitals brings, so the crystal may be unstable against one.", "The hull is built from a list of measured and predicted phases of these elements, in the same method. Most of those were relaxed by a learned potential and then loosely by DFT, which in a few left the potential's cell as it was.", "In our tests the cohesive energies of 22 transition metals missed by 0.4 eV per atom on average, and a compound carries its elements' errors in proportion.", "A label such as Ba1 counts that element's sites, in the structure's order.", "The formation energy is relative to bcc Ba, double hcp La, bcc Nb and O₂ molecules.", "Our list of phases has no other structure of this formula, so none was compared.", "The relaxed crystal is itself among the listed phases, one from the Materials Project.", "In a wide-gap oxide of Ti, V, Nb, Ta, Mo or W, the gap in r²SCAN is typically 0 to 15% below the measured edge of absorption, by our tests."], "values": {"formation_energy_eV_per_atom": -3.231, "energy_above_hull_meV_per_atom": 49, "cohesive_energy_eV_per_atom": 6.57, "band_gap_eV": 3.29, "gap_is_direct": true, "least_direct_gap_eV": 3.29, "density_g_per_cm3": 6.42, "volume_Å3_per_atom": 13.91, "magnetic_order": "none", "dimensions_of_bonding": 3, "is_polar": true, "nearest_neighbours_Å": {"Nb–O": 1.86, "La–O": 2.45, "Ba–O": 2.73}, "neighbours": {"Ba1, Ba2 and Ba3": "12 O at 2.73 to 2.97 Å", "La": "12 O (3 at 2.45, 6 at 2.94 and 3 at 3.29 Å) [LaO₁₂ anticuboctahedron]", "Nb1": "6 O (3 at 1.97 and 3 at 2.04 Å) [NbO₆ octahedron]", "Nb2 and Nb3": "6 O (3 at 1.86 to 1.90 and 3 at 2.14 to 2.20 Å) [NbO₆ octahedron, uneven bonds, angles 83 to 100°]", "O1": "2 Nb at 1.97 and 2.20 Å (174° apart), 3 Ba (1 at 2.87 and 2 at 2.88 Å) and 1 La at 3.29 Å", "O2": "1 Nb at 1.90 Å, 1 La at 2.45 Å and 3 Ba (1 at 2.79 and 2 at 2.89 Å)", "O3": "1 Nb at 1.86 Å, 2 Ba at 2.73 and 2.76 Å and 2 La at 2.94 Å", "O4": "2 Nb at 2.04 and 2.14 Å (177° apart) and 4 Ba (2 at 2.88, 1 at 2.93 and 1 at 2.97 Å)"}, "shortest_distances_of_other_pairs_Å": {"Ba–Nb": 3.51, "La–Nb": 3.63, "Ba–La": 3.69}, "lowest_mixture_of_other_formulas": [{"formula": "Ba5Nb4O15", "space_group": "P-3m1", "share_of_atoms": 0.758, "formation_energy_eV_per_atom": -3.21, "structure_is_from": "the Materials Project"}, {"formula": "LaNbO4", "space_group": "C2/c", "share_of_atoms": 0.126, "formation_energy_eV_per_atom": -3.424, "structure_is_from": "the Materials Project"}, {"formula": "La3NbO7", "space_group": "Pnma", "share_of_atoms": 0.116, "formation_energy_eV_per_atom": -3.578, "structure_is_from": "the Materials Project"}], "energy_above_that_mixture_meV_per_atom": 49}, "measured": ["Measured on Ba3LaNb3O12 (R-3): band gap 4.07 eV (powder, diffuse reflectance onset)."], "structure": {"cell": {"a": 5.757, "c": 27.618}, "sites": [["Ba", "3a", 0, 0, 0], ["Ba", "3a", 0, 0, 0.157], ["Ba", "3a", 0, 0, 0.5785], ["La", "3a", 0, 0, 0.4326], ["Nb", "3a", 0, 0, 0.2896], ["Nb", "3a", 0, 0, 0.7134], ["Nb", "3a", 0, 0, 0.8646], ["O", "9b", 0.1639, 0.8361, 0.3292], ["O", "9b", 0.1671, 0.8329, 0.4977], ["O", "9b", 0.1652, 0.8348, 0.7445], ["O", "9b", 0.1679, 0.8321, 0.9129]], "relaxed_in": "r²SCAN", "before_relaxation": {"source": "a calculated one from the Alexandria database", "space_group": "R3m", "cell": {"a": 5.833, "c": 28.071}, "sites": [["Ba", "3a", 0, 0, 0], ["Ba", "3a", 0, 0, 0.1569], ["Ba", "3a", 0, 0, 0.5782], ["La", "3a", 0, 0, 0.4357], ["Nb", "3a", 0, 0, 0.2896], ["Nb", "3a", 0, 0, 0.7132], ["Nb", "3a", 0, 0, 0.865], ["O", "9b", 0.1647, 0.8353, 0.3278], ["O", "9b", 0.1664, 0.8336, 0.4968], ["O", "9b", 0.1656, 0.8344, 0.7439], ["O", "9b", 0.1675, 0.8325, 0.9117]]}}, "notes_on_the_results": {"notes": ["Through its 12 O, Ba1 shares faces with 4 Ba, 3 La and 7 Nb, and corners with 9 Ba. Through its 12 O, Ba2 shares faces with 4 Ba, 3 La and 4 Nb, and corners with 9 Ba and 3 Nb. Through its 12 O, Ba3 shares faces with 6 Ba, 1 La and 7 Nb, and corners with 6 Ba and 3 La. Through its 12 O, La shares faces with 7 Ba and 4 Nb, and corners with 3 Ba, 6 La and 3 Nb. Through its 6 O, Nb1 shares faces with 7 Ba and 1 La, and corners with 6 Nb (Nb–O–Nb 174 to 177°). Through its 6 O, Nb2 shares faces with 4 Ba and 3 La, and corners with 3 Ba and 3 Nb (Nb–O–Nb 174°). Through its 6 O, Nb3 shares faces with 7 Ba, and corners with 3 La and 3 Nb (Nb–O–Nb 177°).", "No moments survive from a start with parallel spins.", "The band gap is direct, at Γ."]}, "run_times": {"relaxation_and_ground_state": ["The learned potential PET-MAD, first guess at the structure, which DFT may not use (19 atoms): 19 s on 4 vCPUs (AMD EPYC).", "r²SCAN single point, 2 runs (19 atoms): 17 s (32 k-points, spin-polarised) and 25 s (196 k-points) on 4 vCPUs (AMD EPYC).", "r²SCAN relaxation (19 atoms, 32 k-points, 6 steps): 20 s on 4 vCPUs (AMD EPYC).", "r²SCAN single point with band energies, 3 runs (19 atoms, 32 k-points): from 13 s (bands at 11 k-points) to 24 s (bands at 39 k-points) on 4 vCPUs (AMD EPYC), summing to 54 s.", "Together these used 9.0 vCPU-minutes."]}}